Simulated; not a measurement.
{"material": "amorphous SiO₂/largely crystalline HfO₂ with an oxide layer of 75% Tc and 25% Na", "family": "dipole layers between amorphous silica and largely crystalline hafnia", "design": {"dopant": "Na", "codopant": "Tc", "share": 75}, "added_cations_1e14_per_cm2": {"Na": 1.81, "Tc": 5.44}, "method": "Learned potentials made this structure. NEP89 quenched the two films, and PET-MAD relaxed them, and then, with every mass set to 25 u, melted the middle of the stack at 5000 K, held it at 3200 K for 4.5 ps, cooled it to 1400 K in 9 ps and then to 100 K, and relaxed it. r²SCAN at 500 eV (PAW, Γ point, dipole correction) then relaxed it for up to 12 steps, towards 0.12 eV/Å. Atoms tagged 0 stayed where the potentials put them, and those tagged 2 moved as one body. The undoped stacks' and crystalline oxides' values were calculated beforehand in the DFT code, with the same PAW files. A threshold shift is the vacuum step of a blank, which is the same stack with a layer of HfO₂, less this stack's. In trials with Tc alone, no chain of bonds joined the silica to the hafnia in 8 of 11 cells. The shift of such a cell is that of two separate faces with the oxide between them, and not of a bonded gate stack.", "check_against_measurements": "This method missed its check: for six elements, differences between mean shifts were 0.32 V off, where 0.25 was allowed and predicting no change gives 0.44. That supports a large change's direction, and not its size. The other quantities are unchecked. No measured shift was compared for Na. No measured shift was compared for Tc.", "limits": "There is no silicon channel, gate metal or fixed charge, and the layer was put at the interface by hand. The potentials have no explicit long-range electrostatics. PET-MAD's energies favour large dipoles more than r²SCAN's do, so it probably exaggerates differences between layers. The slab's free faces can set its gap. The melt's height is fixed by an assumed volume for each oxide, which the added thickness mostly repeats.", "note": "This is one small glass. Its step scatters from glass to glass by 0.6 to 1.2 V, depending on the layer, so only the mean of many is a prediction. A state's shares are as the DFT code divides it among the atoms, and another division would give other shares.", "zero_of_the_shifts": "The blank only adds HfO₂ to HfO₂, which should shift nothing, yet its vacuum step lies 0.26 ± 0.05 V from that of the stack with no layer, for an unknown cause. So the zero of these shifts is unsure by about that much, and those from the blank were mostly more negative than the measured ones.", "r2SCAN": {"vacuum_step_hafnia_less_silica_eV": -0.421, "slab_gap_eV": 0.357, "highest_filled_state_shares": {"O": 0.94, "Si": 0.0, "Hf": 0.06, "Tc": 0.0, "Na": 0.0}, "lowest_empty_state_shares": {"O": 0.48, "Si": 0.01, "Hf": 0.0, "Tc": 0.51, "Na": 0.0}, "threshold_shift_V": -0.313, "largest_force_left_eV_per_angstrom": 0.243, "dopants": {"Na": {"effective_coordination_number": 4.47, "oxygen_bond_angstrom": 2.397, "share_of_its_oxygens_on_Si": 0.22, "share_of_its_oxygens_on_Hf": 0.11}, "Tc": {"effective_coordination_number": 4.05, "oxygen_bond_angstrom": 1.734, "share_of_its_oxygens_on_Si": 0.12, "share_of_its_oxygens_on_Hf": 0.32}}, "Si_O_Si_bridges": 46, "oxygens_on_one_Si": 4, "O_O_bonds": 0}, "structure_from_the_learned_potentials": {"cell_angstrom": [10.5, 10.5, 31.0], "elements": "O O Si O O O O O O O Si O O O Si Si O O Si Si O O Si Si O O Si O Si Si O Si Si Si Si Si O Si Si O Si O Si O O O O O Si O O O O O O Si O O O O O O O Si O O Si O O O O O O Hf Hf Hf O O O Hf O O O O O Hf O O O Hf Hf Hf O O O Hf O O O O O Hf O O O O O O O Hf O O O O Hf O Hf O O Hf Hf O O O Hf O O O O O Hf O Hf Hf Hf Hf O Hf O O O Hf O Hf Tc O O O O O Na Tc O O O O O O O O O Tc Na Tc O O O O O O O Tc Tc O", "tags": "101000101101001011110110100000111000111111111010111100001000001000010111221122212111221111121222212112122121221211111212211122222221111211122221111111111111111111111111111111", "positions_angstrom": [[8.348, 8.721, 9.846], [10.096, 2.97, 5.934], [0.995, 9.641, 11.082], [10.276, 7.886, 8.057], [8.275, 9.634, 7.413], [0.673, 5.413, 7.175], [8.226, 4.764, 10.285], [6.567, 9.819, 5.268], [1.145, 6.252, 9.608], [0.802, 0.523, 11.87], [7.968, 6.648, 6.282], [0.094, 0.594, 14.502], [10.433, 0.871, 7.478], [6.603, 4.826, 8.275], [6.249, 7.213, 11.896], [10.237, 1.318, 5.923], [4.817, 3.694, 12.972], [9.166, 1.987, 12.785], [8.077, 1.498, 11.689], [2.254, 5.497, 10.524], [8.426, 7.992, 5.427], [3.948, 2.145, 11.02], [5.272, 2.87, 11.63], [3.906, 7.888, 7.833], [3.465, 6.515, 10.788], [9.047, 0.356, 5.299], [1.273, 0.52, 8.309], [5.052, 3.951, 6.453], [8.095, 9.594, 5.801], [8.754, 8.41, 8.365], [5.729, 3.971, 10.558], [3.723, 8.113, 10.827], [3.21, 2.621, 9.628], [2.573, 0.771, 5.769], [4.541, 2.48, 6.904], [5.128, 10.182, 5.934], [2.423, 8.916, 11.377], [0.191, 1.351, 13.146], [8.64, 8.918, 11.409], [7.683, 7.897, 12.225], [6.701, 5.05, 9.866], [5.031, 8.292, 11.786], [0.587, 4.068, 12.383], [2.759, 4.165, 9.765], [5.317, 0.605, 16.971], [2.347, 10.496, 7.205], [6.541, 1.941, 12.014], [4.578, 6.407, 7.684], [9.217, 3.55, 9.903], [10.435, 3.753, 10.941], [6.328, 6.506, 10.436], [8.499, 2.124, 10.234], [7.896, 7.128, 7.852], [5.435, 1.147, 6.616], [3.135, 2.264, 6.108], [9.962, 4.317, 6.896], [8.137, 10.401, 11.74], [4.354, 2.448, 8.51], [2.32, 7.533, 7.594], [6.473, 6.124, 5.925], [8.878, 5.3, 6.172], [1.109, 0.936, 5.088], [4.061, 8.558, 9.302], [0.96, 6.769, 8.069], [9.624, 3.639, 8.343], [4.681, 8.892, 6.819], [5.628, 5.337, 7.076], [1.917, 1.77, 9.149], [3.78, 10.468, 5.01], [10.242, 8.697, 11.573], [1.127, 2.724, 13.074], [0.918, 9.939, 9.473], [5.76, 5.658, 23.98], [7.015, 2.156, 25.561], [6.856, 7.27, 19.304], [6.766, 2.423, 22.059], [8.483, 5.66, 24.166], [5.761, 2.157, 23.979], [5.723, 0.407, 25.936], [5.367, 5.642, 21.77], [5.721, 7.413, 25.935], [4.422, 0.525, 22.306], [3.212, 5.501, 21.074], [6.257, 2.45, 20.171], [0.468, 3.909, 25.928], [9.599, 7.408, 24.454], [2.687, 9.631, 17.746], [4.738, 0.295, 14.303], [7.883, 0.837, 18.827], [0.821, 9.423, 21.832], [8.704, 5.675, 21.322], [7.017, 9.155, 25.561], [7.117, 4.4, 21.985], [3.235, 2.159, 24.175], [5.763, 9.153, 23.978], [9.597, 3.908, 24.453], [0.469, 0.408, 25.928], [9.764, 7.074, 22.343], [8.485, 9.157, 24.167], [4.688, 3.633, 22.341], [2.818, 7.072, 18.806], [4.347, 7.411, 24.466], [3.967, 9.263, 20.252], [8.164, 7.406, 25.984], [2.909, 3.908, 25.988], [4.684, 7.502, 22.374], [5.721, 3.911, 25.936], [9.724, 4.039, 22.387], [8.162, 3.908, 25.98], [1.76, 9.157, 25.561], [5.382, 5.768, 19.583], [0.467, 7.408, 25.928], [0.409, 3.01, 15.775], [10.068, 9.402, 20.326], [0.023, 4.161, 18.793], [7.018, 0.255, 22.121], [3.235, 2.247, 21.6], [0.511, 5.652, 23.972], [8.383, 4.151, 19.628], [1.761, 5.656, 25.56], [7.016, 5.658, 25.561], [1.807, 7.707, 21.848], [6.966, 6.846, 21.38], [8.971, 7.482, 14.932], [9.598, 0.409, 24.455], [3.233, 9.161, 24.175], [2.908, 0.409, 25.99], [3.233, 5.66, 24.174], [0.508, 2.156, 23.973], [8.164, 0.407, 25.983], [4.349, 0.409, 24.466], [5.55, 2.847, 15.238], [0.099, 2.28, 21.758], [8.414, 10.453, 20.64], [5.511, 9.362, 21.845], [4.349, 3.911, 24.464], [0.226, 5.406, 20.389], [3.478, 4.809, 19.274], [1.819, 3.536, 22.108], [0.51, 9.154, 23.973], [8.481, 2.158, 24.167], [1.762, 2.158, 25.56], [2.907, 7.408, 25.988], [1.32, 5.795, 21.984], [8.558, 8.585, 16.141], [6.788, 9.122, 20.191], [7.414, 4.44, 14.546], [8.585, 2.002, 21.026], [10.021, 5.364, 16.643], [9.792, 0.348, 22.385], [8.889, 1.394, 15.794], [3.617, 8.578, 18.687], [5.939, 6.105, 13.053], [3.581, 2.938, 19.812], [0.487, 2.629, 19.856], [9.972, 9.217, 16.854], [1.735, 5.136, 12.018], [1.935, 5.208, 15.294], [9.204, 2.758, 17.831], [3.007, 1.69, 15.933], [5.129, 8.239, 17.967], [7.671, 2.652, 18.878], [1.274, 0.183, 16.249], [5.783, 4.666, 14.243], [1.75, 0.764, 21.616], [8.596, 6.56, 19.472], [6.575, 3.164, 17.716], [10.192, 4.792, 13.614], [1.855, 4.591, 18.196], [7.553, 7.782, 17.348], [4.945, 5.395, 15.491], [0.366, 4.636, 15.335], [4.65, 1.36, 15.61], [7.704, 9.886, 15.442]]}, "structure_after_r2SCAN": {"cell_angstrom": [10.5, 10.5, 31.0], "elements": "O O Si O O O O O O O Si O O O Si Si O O Si Si O O Si Si O O Si O Si Si O Si Si Si Si Si O Si Si O Si O Si O O O O O Si O O O O O O Si O O O O O O O Si O O Si O O O O O O Hf Hf Hf O O O Hf O O O O O Hf O O O Hf Hf Hf O O O Hf O O O O O Hf O O O O O O O Hf O O O O Hf O Hf O O Hf Hf O O O Hf O O O O O Hf O Hf Hf Hf Hf O Hf O O O Hf O Hf Tc O O O O O Na Tc O O O O O O O O O Tc Na Tc O O O O O O O Tc Tc O", "tags": "101000101101001011110110100000111000111111111010111100001000001000010111221122212111221111121222212112122121221211111212211122222221111211122221111111111111111111111111111111", "positions_angstrom": [[8.353, 8.71, 9.85], [10.096, 2.97, 5.934], [1.002, 9.645, 11.109], [10.276, 7.886, 8.057], [8.275, 9.634, 7.413], [0.673, 5.413, 7.175], [8.192, 4.72, 10.304], [6.567, 9.819, 5.268], [1.154, 6.264, 9.604], [0.801, 0.488, 11.959], [7.968, 6.648, 6.282], [0.196, 0.915, 14.632], [10.433, 0.871, 7.478], [6.603, 4.826, 8.275], [6.258, 7.235, 11.866], [10.237, 1.318, 5.923], [4.882, 3.676, 12.971], [9.187, 2.012, 12.793], [8.13, 1.495, 11.676], [2.299, 5.521, 10.481], [8.426, 7.992, 5.427], [3.944, 2.148, 11.009], [5.284, 2.856, 11.598], [3.906, 7.888, 7.833], [3.515, 6.541, 10.7], [9.047, 0.356, 5.299], [1.273, 0.52, 8.309], [5.052, 3.951, 6.453], [8.095, 9.594, 5.801], [8.754, 8.41, 8.365], [5.682, 4.005, 10.553], [3.739, 8.139, 10.803], [3.206, 2.627, 9.618], [2.573, 0.771, 5.769], [4.541, 2.48, 6.904], [5.128, 10.182, 5.934], [2.438, 8.921, 11.368], [0.249, 1.442, 13.175], [8.663, 8.908, 11.412], [7.691, 7.898, 12.232], [6.687, 5.05, 9.862], [5.046, 8.313, 11.764], [0.638, 4.155, 12.34], [2.772, 4.178, 9.726], [5.416, 0.53, 16.568], [2.347, 10.496, 7.205], [6.582, 1.95, 11.928], [4.578, 6.407, 7.684], [9.237, 3.558, 9.905], [10.451, 3.855, 10.914], [6.354, 6.52, 10.417], [8.599, 2.098, 10.23], [7.896, 7.128, 7.852], [5.435, 1.147, 6.616], [3.135, 2.264, 6.108], [9.962, 4.317, 6.896], [8.189, 10.401, 11.731], [4.354, 2.448, 8.51], [2.32, 7.533, 7.594], [6.473, 6.124, 5.925], [8.878, 5.3, 6.172], [1.109, 0.936, 5.088], [4.073, 8.6, 9.282], [0.96, 6.769, 8.069], [9.624, 3.639, 8.343], [4.681, 8.892, 6.819], [5.628, 5.337, 7.076], [1.91, 1.784, 9.135], [3.78, 10.468, 5.01], [10.261, 8.673, 11.563], [1.178, 2.788, 12.956], [0.917, 9.968, 9.5], [5.519, 5.976, 23.61], [6.774, 2.474, 25.192], [6.653, 7.57, 18.936], [6.546, 2.723, 21.717], [8.242, 5.978, 23.797], [5.52, 2.475, 23.61], [5.482, 0.725, 25.566], [5.117, 5.957, 21.392], [5.48, 7.731, 25.566], [4.188, 0.844, 21.918], [2.965, 5.831, 20.695], [6.009, 2.744, 19.827], [0.227, 4.227, 25.558], [9.359, 7.726, 24.085], [2.64, 9.977, 17.276], [4.584, 0.579, 13.955], [7.666, 1.12, 18.477], [0.593, 9.737, 21.473], [8.468, 5.978, 20.979], [6.776, 9.473, 25.192], [6.871, 4.699, 21.629], [2.995, 2.477, 23.806], [5.523, 9.471, 23.608], [9.357, 4.226, 24.084], [0.228, 0.726, 25.559], [9.512, 7.387, 21.98], [8.244, 9.475, 23.798], [4.435, 3.952, 21.968], [2.552, 7.429, 18.394], [4.106, 7.729, 24.096], [3.792, 9.551, 19.82], [7.924, 7.724, 25.615], [2.669, 4.226, 25.618], [4.46, 7.821, 21.994], [5.481, 4.229, 25.567], [9.483, 4.344, 22.019], [7.922, 4.226, 25.61], [1.519, 9.475, 25.191], [5.129, 6.074, 19.206], [0.227, 7.726, 25.559], [0.91, 3.527, 15.634], [9.836, 9.683, 19.981], [-0.291, 4.505, 18.458], [6.789, 0.573, 21.773], [3.009, 2.576, 21.215], [0.27, 5.97, 23.602], [8.092, 4.425, 19.299], [1.52, 5.974, 25.19], [6.776, 5.976, 25.191], [1.57, 8.026, 21.496], [6.73, 7.135, 20.978], [9.407, 8.121, 15.055], [9.358, 0.727, 24.086], [2.992, 9.479, 23.806], [2.668, 0.727, 25.621], [2.993, 5.978, 23.804], [0.267, 2.474, 23.604], [7.924, 0.725, 25.613], [4.108, 0.727, 24.097], [6.164, 2.769, 14.89], [-0.129, 2.592, 21.378], [8.194, 10.737, 20.29], [5.288, 9.688, 21.482], [4.109, 4.229, 24.094], [-0.027, 5.723, 20.058], [3.217, 5.156, 18.895], [1.578, 3.844, 21.724], [0.269, 9.472, 23.604], [8.24, 2.475, 23.797], [1.521, 2.476, 25.19], [2.667, 7.726, 25.619], [1.086, 6.113, 21.632], [8.666, 9.246, 16.081], [6.592, 9.415, 19.86], [7.588, 4.717, 14.491], [8.351, 2.299, 20.646], [9.794, 5.621, 16.39], [9.554, 0.66, 22.013], [8.693, 1.985, 15.369], [3.46, 8.867, 18.254], [5.91, 6.11, 13.022], [3.316, 3.288, 19.419], [0.234, 2.954, 19.465], [9.829, 10.058, 17.013], [1.816, 5.187, 11.983], [1.828, 6.105, 15.146], [8.95, 3.103, 17.434], [3.427, 2.247, 15.801], [4.963, 8.405, 17.572], [7.426, 2.921, 18.544], [1.219, 1.175, 16.547], [5.949, 4.642, 14.176], [1.51, 1.091, 21.232], [8.363, 6.788, 19.063], [6.275, 3.361, 17.391], [10.285, 4.93, 13.549], [1.551, 4.96, 17.824], [7.521, 8.415, 17.133], [5.079, 5.207, 15.477], [0.485, 5.109, 15.26], [4.881, 1.52, 15.323], [7.802, 10.383, 15.137]]}, "run_times": ["melt and quench of 2 cells with the learned potential PET-MAD, 64 runs (174 atoms): 2,402 to 5,936 s each on 4 vCPUs (AMD EPYC, Intel Xeon).", "r²SCAN relaxation, 128 runs (174 atoms): 200 to 1,229 s each on 16 vCPUs (AMD EPYC, Intel Xeon).", "HSE06 single point, 3 runs (174 atoms): 1,116 to 1,695 s each on 16 vCPUs (Intel Xeon)."]}